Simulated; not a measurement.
{"formula": "Sr4Mn2O7", "space_group": "P2_1/c", "property": "band gap", "method": {"name": "HSE06, without phonons or spin–orbit coupling", "program": "dft", "known_error": "In our tests on 44 magnetic insulators of 3d metals, HSE06 missed the measured gap, mostly an edge of absorption, by 0.7 eV on average, and was usually too wide."}, "notes": ["Excitations within a partly filled d shell can absorb light far below this gap.", "Coordinates of k are in the reciprocal axes of the conventional cell.", "The remaining notes are on the crystal's structure and ground state.", "r²SCAN+U can choose the wrong magnetic order, or give one to a crystal that really has none."], "values": {"band_gap_eV": 3.64, "gap_type": "indirect", "valence_top_at": "Γ", "conduction_bottom_at": "zone-boundary point k = (0.5, 0, −0.5)", "least_direct_gap_eV": 3.67, "least_direct_gap_at": "Γ", "sizes_of_the_largest_moments_within_atomic_spheres_μB": {"Mn": 3.16}}, "structure": {"cell": {"a": 6.836, "b": 5.463, "c": 10.727, "beta": 113.2}, "sites": [["Sr", "4e", 0.2937, 0.2263, 0.205], ["Sr", "4e", 0.2945, 0.7357, 0.4433], ["Mn", "4e", 0.0008, 0.2538, 0.8775], ["O", "2a", 0, 0, 0], ["O", "4e", 0.0025, 0.5247, 0.7734], ["O", "4e", 0.3105, 0.7243, 0.1899], ["O", "4e", 0.3118, 0.2354, 0.465]], "relaxed_in": "r²SCAN+U (U = 1.7 eV on Mn)", "starting_structure": "a guess, made by putting other elements into another crystal's structure, and relaxing or resizing it with learned potentials"}, "ground_state": {"method": "r²SCAN+U", "program": "dft", "energy_above_hull_meV_per_atom": 0, "band_gap_eV": 2.55, "magnetic_order": "antiferromagnetic"}, "run_times": {"this_property": ["HSE06 single point with band energies (26 atoms, 24 k-points, bands at 4 k-points, spin-polarised): 1.9 min on 16 vCPUs (AMD EPYC)."]}}